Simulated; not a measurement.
{"formula": "Ba4PdN", "space_group": "C2/m", "property": "electric field gradients and quadrupole couplings", "method": {"name": "r²SCAN+rVV10", "program": "dft", "known_error": "In our tests on 74 crystals, 83 quadrupole couplings of various elements lay typically 10% from the measured ones, and within 25% four times in five, though small ones can be far off."}, "notes": ["The gradients are for atoms at rest. Vzz is the tensor's principal value of largest size. A coupling is the size of eQVzz/h, for the isotope's tabulated quadrupole moment Q (Stone, IAEA, INDC(NDS)-0833, 2021). A site's number counts its element's sites in the structure's order."], "caution": "Some of these results are doubtful; see the notes after them.", "structure": {"cell": {"a": 15.113, "b": 4.234, "c": 7.57, "beta": 98.72}, "sites": [["Ba", "4i", 0.0999, 0, 0.3778], ["Ba", "4i", 0.3907, 0, 0.1824], ["Pd", "2a", 0, 0, 0], ["N", "2d", 0, 0.5, 0.5]], "relaxed_in": "r²SCAN+rVV10", "starting_structure": "a calculated one from the Alexandria database"}, "values": {"sites": {"Ba1": {"Vzz_1e21_V_per_m2": 12.6, "asymmetry": 0.07, "isotope": "137Ba", "quadrupole_coupling_size_MHz": 71.7, "highest_NQR_line_MHz": 35.9}, "Ba2": {"Vzz_1e21_V_per_m2": -12.3, "asymmetry": 0.7, "isotope": "137Ba", "quadrupole_coupling_size_MHz": 70.3, "highest_NQR_line_MHz": 37.9}, "Pd": {"Vzz_1e21_V_per_m2": null}, "N": {"Vzz_1e21_V_per_m2": -1.45, "asymmetry": 0.23, "Vzz_axis": "towards a neighbouring Ba", "isotope": "14N", "quadrupole_coupling_size_MHz": 0.715, "highest_NQR_line_MHz": 0.577}}}, "ground_state": {"method": "r²SCAN+rVV10", "program": "dft", "energy_above_hull_meV_per_atom": 58, "magnetic_order": "none"}, "notes_on_the_results": {"notes": ["In 10²¹ V/m², Vzz comes out as +5.99 (asymmetry 0.28) at Pd. That isn't given as a value, since it's what is left of large parts that cancel, on which our codes have disagreed.", "By Löwdin's projections, N's p orbital along the axis of Vzz holds 1.41 electrons, and the two across it 1.37 each on average. These counts move charge from anions to cations, so they compare only between sites with like neighbours, and to about 0.03 electron. In our tests an imbalance of under 0.2 electron followed the gradient poorly.", "At Ba1 and Ba2, a coarser mesh of k-points may change the gradient by up to a quarter, or by 0.04 × 10²¹ V/m² where it is small."]}, "run_times": {"this_property": ["r²SCAN+rVV10 single point with electric field gradients, 2 runs (6 atoms): 18 s (768 k-points) and 34 s (1,920 k-points) on 16 vCPUs (AMD EPYC).", "r²SCAN+rVV10 single point (6 atoms, 432 k-points): 17 s on 16 vCPUs (AMD EPYC).", "Together these used 18 vCPU-minutes."]}}